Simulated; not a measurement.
{"material": "amorphous SiO₂/largely crystalline HfO₂ with an oxide layer of 50% Ac and 50% Zr", "family": "dipole layers between amorphous silica and largely crystalline hafnia", "design": {"dopant": "Zr", "codopant": "Ac", "share": 50}, "added_cations_1e14_per_cm2": {"Ac": 3.63, "Zr": 3.63}, "method": "Learned potentials made this structure. NEP89 quenched the two films, and PET-MAD relaxed them, and then, with every mass set to 25 u, melted the middle of the stack at 5000 K, held it at 3200 K for 4.5 ps, cooled it to 1400 K in 9 ps and then to 100 K, and relaxed it. r²SCAN at 500 eV (PAW, Γ point, dipole correction) then relaxed it for up to 12 steps, towards 0.12 eV/Å. Atoms tagged 0 stayed where the potentials put them, and those tagged 2 moved as one body. The undoped stacks' and crystalline oxides' values were calculated beforehand in the DFT code, with the same PAW files. A threshold shift is the vacuum step of a blank, which is the same stack with a layer of HfO₂, less this stack's.", "check_against_measurements": "This method missed its check: for six elements, differences between mean shifts were 0.32 V off, where 0.25 was allowed and predicting no change gives 0.44. That supports a large change's direction, and not its size. The other quantities are unchecked. No measured shift was compared for Ac. No measured shift was compared for Zr.", "limits": "There is no silicon channel, gate metal or fixed charge, and the layer was put at the interface by hand. The potentials have no explicit long-range electrostatics. PET-MAD's energies favour large dipoles more than r²SCAN's do, so it probably exaggerates differences between layers. The slab's free faces can set its gap. The melt's height is fixed by an assumed volume for each oxide, which the added thickness mostly repeats.", "note": "This is one small glass. Its step scatters from glass to glass by 0.6 to 1.2 V, depending on the layer, so only the mean of many is a prediction. A state's shares are as the DFT code divides it among the atoms, and another division would give other shares.", "zero_of_the_shifts": "The blank only adds HfO₂ to HfO₂, which should shift nothing, yet its vacuum step lies 0.26 ± 0.05 V from that of the stack with no layer, for an unknown cause. So the zero of these shifts is unsure by about that much, and those from the blank were mostly more negative than the measured ones.", "threshold_shift_of_all_cells_V": {"mean": -0.488, "standard_error": 0.071, "cells": 126, "mean_from_the_stack_with_no_layer": -0.225}, "r2SCAN": {"vacuum_step_hafnia_less_silica_eV": 0.722, "slab_gap_eV": 3.469, "highest_filled_state_shares": {"Si": 0.0, "O": 0.96, "Hf": 0.04, "Zr": 0.0, "Ac": 0.0}, "lowest_empty_state_shares": {"Si": 0.26, "O": 0.66, "Hf": 0.0, "Zr": 0.0, "Ac": 0.09}, "threshold_shift_V": -2.348, "largest_force_left_eV_per_angstrom": 0.056, "dopants": {"Ac": {"effective_coordination_number": 5.38, "oxygen_bond_angstrom": 2.525, "share_of_its_oxygens_on_Si": 0.68, "share_of_its_oxygens_on_Hf": 0.27}, "Zr": {"effective_coordination_number": 4.74, "oxygen_bond_angstrom": 2.047, "share_of_its_oxygens_on_Si": 0.33, "share_of_its_oxygens_on_Hf": 0.67}}, "Si_O_Si_bridges": 41, "oxygens_on_one_Si": 14, "O_O_bonds": 0}, "structure_from_the_learned_potentials": {"cell_angstrom": [10.5, 10.5, 30.0], "elements": "Si Si O O Si O O Si O Si Si Si O O O O Si Si O O O O Si O O O O O Si O Si O O O O O Si O Si O Si O O O O O O O O O Si O Si Si Si Si O Si O O O O O Si Si O O O O O O Si O O O O O O Hf O O O O O Hf O O Hf O Hf O O Hf O O O Hf Hf O Hf Hf O O Hf O O O O Hf Hf O Hf Hf Hf O O O O Hf O O O O O O O Hf O Hf Hf O O Hf O O O O Hf Hf Hf O Hf O O O O O Zr Zr Ac O Ac Zr O O O Ac Zr O O O O O O Ac O", "tags": "1001111011100101110100101010010110101001110001111110100011100001001110101122122121122222211111211212222112122221212111122211111121222121212111221111111111111111111111", "positions_angstrom": [[8.806, 4.341, 14.785], [10.06, 7.42, 6.512], [2.42, 7.739, 7.65], [3.672, 8.104, 10.016], [5.65, 10.068, 15.415], [0.678, 3.518, 9.715], [6.599, 0.465, 11.183], [6.4, 3.985, 7.058], [8.344, 9.58, 12.423], [7.324, 2.68, 12.669], [9.348, 0.218, 13.089], [7.18, 6.887, 6.206], [9.618, 8.591, 7.564], [5.98, 2.124, 13.269], [2.889, 2.609, 8.574], [1.146, 7.206, 13.27], [1.023, 3.958, 11.267], [8.027, 3.647, 9.721], [6.654, 5.325, 6.116], [0.062, 4.912, 12.14], [2.307, 5.9, 5.854], [6.117, 7.909, 5.475], [3.798, 4.83, 11.519], [0.992, 3.598, 7.048], [4.408, 4.265, 10.108], [8.722, 7.001, 5.646], [5.446, 8.495, 16.003], [6.251, 1.048, 8.622], [8.091, 9.01, 7.928], [4.545, 6.298, 11.647], [3.432, 8.661, 8.5], [2.15, 0.806, 10.616], [1.267, 2.68, 12.164], [0.709, 1.144, 8.496], [8.379, 2.006, 9.609], [4.889, 4.062, 7.628], [10.385, 6.274, 13.099], [2.571, 5.163, 8.329], [4.986, 8.916, 6.1], [0.69, 9.203, 9.8], [1.489, 0.016, 9.386], [6.609, 0.307, 16.489], [0.806, 8.001, 5.608], [0.138, 6.085, 7.273], [6.625, 2.439, 6.477], [8.584, 1.646, 12.759], [9.712, 5.693, 14.444], [9.35, 7.054, 12.077], [9.79, 10.352, 14.575], [8.882, 4.947, 10.114], [4.332, 7.945, 11.535], [2.778, 10.134, 8.493], [1.607, 1.1, 12.088], [1.266, 2.675, 8.383], [3.678, 4.028, 8.694], [6.469, 0.862, 6.997], [2.228, 5.078, 11.094], [6.732, 9.762, 12.33], [0.259, 0.215, 12.265], [7.447, 4.266, 8.257], [7.717, 10.283, 6.941], [4.834, 8.659, 7.706], [3.55, 8.438, 5.413], [7.357, 0.698, 9.76], [1.484, 5.181, 7.103], [7.299, 7.582, 7.691], [3.938, 3.866, 12.744], [8.016, 9.704, 9.396], [4.238, 0.309, 15.193], [5.354, 0.035, 6.072], [5.93, 8.484, 11.588], [2.321, 7.546, 6.035], [2.072, 9.929, 19.065], [2.423, 4.597, 20.788], [3.663, 4.447, 24.536], [6.108, 7.942, 24.583], [8.159, 7.699, 16.336], [6.428, 6.19, 22.771], [7.544, 0.942, 23.051], [10.428, 4.505, 17.233], [3.707, 6.186, 22.575], [2.754, 8.404, 16.882], [2.36, 4.248, 17.098], [8.961, 9.689, 22.574], [7.545, 4.441, 23.057], [8.915, 7.942, 24.532], [3.662, 0.942, 24.526], [2.296, 7.939, 23.053], [6.103, 0.937, 24.576], [0.843, 2.93, 16.217], [7.567, 9.814, 18.821], [10.101, 9.054, 19.053], [8.751, 9.646, 20.407], [5.126, 5.988, 16.978], [8.909, 0.944, 24.528], [6.524, 6.614, 13.836], [1.283, 8.069, 18.405], [10.209, 6.189, 24.16], [0.058, 3.224, 19.635], [2.296, 4.441, 23.057], [4.961, 9.688, 24.155], [6.426, 2.692, 22.769], [1.181, 9.69, 22.773], [8.755, 2.595, 20.353], [5.098, 2.699, 18.48], [6.107, 4.437, 24.587], [2.848, 6.491, 18.674], [8.955, 2.695, 22.575], [4.958, 6.188, 24.163], [2.293, 0.942, 23.056], [3.706, 2.698, 22.576], [1.303, 4.616, 18.887], [7.548, 7.939, 23.057], [4.029, 2.825, 20.386], [1.177, 6.189, 22.766], [7.592, 0.901, 20.923], [2.766, 8.027, 20.893], [7.734, 7.874, 20.935], [1.128, 1.252, 19.323], [8.913, 4.447, 24.533], [3.709, 9.687, 22.57], [1.176, 2.69, 22.766], [2.486, 1.043, 20.962], [4.979, 1.024, 20.428], [7.909, 6.085, 18.551], [5.059, 4.641, 20.385], [9.422, 6.253, 17.292], [0.24, 6.358, 18.97], [10.208, 9.689, 24.162], [3.716, 6.198, 20.509], [0.858, 7.938, 24.583], [0.852, 0.942, 24.584], [4.958, 2.69, 24.162], [5.291, 7.119, 19.611], [0.856, 4.438, 24.583], [7.76, 4.34, 20.905], [3.665, 7.94, 24.525], [3.61, 9.902, 20.406], [10.207, 2.69, 24.16], [6.999, 6.112, 20.214], [4.756, 9.595, 18.729], [4.435, 7.857, 17.745], [6.432, 9.688, 22.763], [8.955, 6.192, 22.574], [2.54, 2.732, 19.041], [7.952, 4.98, 16.01], [2.261, 2.558, 14.981], [4.043, 2.219, 14.109], [6.304, 0.891, 18.793], [7.2, 6.023, 11.782], [7.866, 2.123, 18.644], [0.301, 7.024, 10.179], [6.65, 6.633, 15.71], [4.9, 3.336, 15.559], [7.098, 3.447, 11.153], [6.261, 9.89, 13.866], [2.143, 9.151, 14.514], [4.361, 4.06, 17.197], [9.717, 3.066, 15.054], [10.036, 0.846, 20.416], [2.729, 0.734, 13.145], [7.85, 4.055, 13.466], [0.534, 1.309, 17.343], [0.194, 7.837, 16.759], [9.008, 9.961, 16.829], [3.499, 8.544, 12.703]]}, "structure_after_r2SCAN": {"cell_angstrom": [10.5, 10.5, 30.0], "elements": "Si Si O O Si O O Si O Si Si Si O O O O Si Si O O O O Si O O O O O Si O Si O O O O O Si O Si O Si O O O O O O O O O Si O Si Si Si Si O Si O O O O O Si Si O O O O O O Si O O O O O O Hf O O O O O Hf O O Hf O Hf O O Hf O O O Hf Hf O Hf Hf O O Hf O O O O Hf Hf O Hf Hf Hf O O O O Hf O O O O O O O Hf O Hf Hf O O Hf O O O O Hf Hf Hf O Hf O O O O O Zr Zr Ac O Ac Zr O O O Ac Zr O O O O O O Ac O", "tags": "1001111011100101110100101010010110101001110001111110100011100001001110101122122121122222211111211212222112122221212111122211111121222121212111221111111111111111111111", "positions_angstrom": [[8.545, 4.541, 14.826], [10.06, 7.42, 6.512], [2.42, 7.739, 7.65], [3.632, 8.116, 10.005], [5.539, 10.381, 15.368], [0.65, 3.552, 9.665], [6.55, 0.524, 11.158], [6.4, 3.985, 7.058], [8.232, 9.657, 12.472], [7.149, 2.783, 12.693], [9.243, 0.342, 13.022], [7.18, 6.887, 6.206], [9.618, 8.591, 7.564], [5.769, 2.257, 13.224], [2.889, 2.609, 8.574], [1.03, 7.235, 13.197], [0.931, 4.022, 11.226], [8.005, 3.664, 9.749], [6.654, 5.325, 6.116], [-0.02, 4.936, 12.144], [2.307, 5.9, 5.854], [6.117, 7.909, 5.475], [3.685, 4.938, 11.494], [0.992, 3.598, 7.048], [4.351, 4.33, 10.117], [8.722, 7.001, 5.646], [5.338, 8.833, 16.0], [6.251, 1.048, 8.622], [8.091, 9.01, 7.928], [4.44, 6.386, 11.649], [3.432, 8.661, 8.5], [2.157, 0.782, 10.652], [1.243, 2.748, 12.08], [0.709, 1.144, 8.496], [8.362, 2.024, 9.625], [4.889, 4.062, 7.628], [10.255, 6.324, 13.052], [2.571, 5.163, 8.329], [4.986, 8.916, 6.1], [0.674, 9.225, 9.761], [1.498, 0.028, 9.396], [6.545, 0.676, 16.339], [0.806, 8.001, 5.608], [0.138, 6.085, 7.273], [6.625, 2.439, 6.477], [8.401, 1.747, 12.828], [9.539, 5.807, 14.395], [9.255, 7.09, 11.994], [9.87, 10.497, 14.449], [8.882, 4.95, 10.106], [4.242, 8.036, 11.559], [2.778, 10.134, 8.493], [1.465, 1.151, 12.056], [1.266, 2.675, 8.383], [3.678, 4.028, 8.694], [6.469, 0.862, 6.997], [2.123, 5.17, 11.021], [6.624, 9.848, 12.332], [0.017, 0.416, 12.009], [7.447, 4.266, 8.257], [7.717, 10.283, 6.941], [4.834, 8.659, 7.706], [3.55, 8.438, 5.413], [7.349, 0.717, 9.768], [1.484, 5.181, 7.103], [7.299, 7.582, 7.691], [3.792, 3.996, 12.722], [7.987, 9.708, 9.392], [4.107, 0.581, 15.186], [5.354, 0.035, 6.072], [5.835, 8.573, 11.577], [2.321, 7.546, 6.035], [1.923, 10.44, 19.003], [2.307, 5.058, 20.714], [3.538, 4.971, 24.444], [5.983, 8.466, 24.492], [8.083, 8.067, 16.162], [6.303, 6.714, 22.679], [7.42, 1.466, 22.959], [10.282, 4.973, 17.14], [3.582, 6.711, 22.483], [2.655, 8.825, 16.922], [2.187, 4.715, 16.925], [8.837, 10.213, 22.482], [7.42, 4.965, 22.965], [8.791, 8.466, 24.44], [3.537, 1.467, 24.434], [2.172, 8.463, 22.961], [5.978, 1.461, 24.484], [0.688, 3.364, 16.129], [7.466, 10.3, 18.735], [9.964, 9.484, 18.987], [8.64, 10.142, 20.314], [4.954, 6.336, 16.912], [8.785, 1.468, 24.436], [6.396, 6.841, 13.798], [1.166, 8.538, 18.385], [10.085, 6.714, 24.068], [0.001, 3.717, 19.559], [2.172, 4.965, 22.966], [4.836, 10.212, 24.063], [6.302, 3.216, 22.677], [1.057, 10.214, 22.681], [8.676, 3.104, 20.251], [5.07, 3.191, 18.485], [5.982, 4.961, 24.495], [2.705, 6.873, 18.62], [8.83, 3.219, 22.483], [4.834, 6.712, 24.071], [2.168, 1.466, 22.964], [3.581, 3.222, 22.485], [1.217, 5.122, 18.749], [7.423, 8.463, 22.965], [3.934, 3.316, 20.33], [1.052, 6.713, 22.674], [7.466, 1.423, 20.816], [2.63, 8.517, 20.771], [7.602, 8.395, 20.85], [1.039, 1.799, 19.246], [8.789, 4.971, 24.441], [3.584, 10.211, 22.479], [1.051, 3.214, 22.674], [2.379, 1.606, 20.86], [4.858, 1.496, 20.379], [7.762, 6.615, 18.454], [4.951, 5.124, 20.39], [9.307, 6.722, 17.218], [0.104, 6.82, 18.891], [10.084, 10.213, 24.07], [3.589, 6.652, 20.445], [0.733, 8.462, 24.491], [0.728, 1.466, 24.493], [4.834, 3.214, 24.07], [5.173, 7.558, 19.546], [0.732, 4.962, 24.491], [7.673, 4.849, 20.804], [3.541, 8.465, 24.433], [3.474, 10.402, 20.305], [10.082, 3.214, 24.068], [6.899, 6.614, 20.146], [4.636, 10.021, 18.69], [4.344, 8.255, 17.718], [6.308, 10.212, 22.671], [8.831, 6.716, 22.483], [2.53, 3.271, 18.868], [7.723, 5.298, 15.992], [2.032, 2.947, 14.83], [3.821, 2.4, 14.129], [6.228, 1.388, 18.803], [7.081, 6.096, 11.78], [7.786, 2.622, 18.56], [0.342, 7.045, 10.194], [6.517, 6.986, 15.671], [4.661, 3.542, 15.556], [7.033, 3.496, 11.137], [6.093, 10.068, 13.822], [1.918, 9.217, 14.555], [4.181, 4.409, 17.15], [9.424, 3.26, 15.165], [9.924, 1.34, 20.288], [2.423, 0.803, 13.262], [7.625, 4.181, 13.494], [0.456, 1.779, 17.285], [0.126, 8.293, 16.686], [8.919, 10.426, 16.739], [3.366, 8.671, 12.663]]}, "run_times": ["melt and quench of 2 cells with the learned potential PET-MAD, 64 runs (166 atoms): 3,029 to 5,940 s each on 4 vCPUs (AMD EPYC, Intel Xeon).", "r²SCAN relaxation, 128 runs (166 atoms): 300 to 3,095 s each on 16 vCPUs (AMD EPYC, Intel Xeon).", "HSE06 single point, 4 runs (166 atoms): 790 to 1,558 s each on 16 vCPUs (AMD EPYC, Intel Xeon)."]}